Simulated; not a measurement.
{"material": "Pnma PdSi(011) on P-3m1 Ti₂O(01-11)", "family": "joints between two conductors", "design": {"substrate": "Ti2O", "film": "PdSi", "fit": 1}, "method": "One abrupt interface between two stoichiometric slabs in vacuum, at 0 K, with the film strained to the substrate. Indices are on the axes of each space group's standard setting. Each crystal was relaxed beforehand in r²SCAN+rVV10 in VASP. The learned potential PET-MAD ranked its faces and endings, and with D3 chose the arrangement, and but for magnetic metals and some other magnets set the film's thinning and inner displacements and each slab's far face, which DFT holds as they are. r²SCAN+rVV10 in our DFT code (PAW, 480 eV, dipole correction) relaxed up to 6 Å on each side of the interface, and the same atoms of each slab alone, for up to three pairs of endings. The values are those of the pair with the highest work of separation less the cost of its two cuts, which is the potential's less what the bare slabs gain in DFT.", "check_against_measurements": {"summary": "The works were compared with published values for 30 pairs. The 6 pairs of solid elements, whose values rest on estimated surface energies, were 0.27 J/m² off (root mean square), but the 24 of a metal on a carbide, nitride or boride, mostly measured as liquid drops and then raised by 28% (the median by which the solid metals' calculated surface energies exceed their liquids' measured surface tensions), were 1.3 J/m² too high on average, and their differences hardly beat predicting none (1.15 against 1.26 J/m²). The work functions of 41 faces, nearly all of elements, were 0.31 eV off, and 0.11 eV too low on average. Works between other compounds, and the distance, are unchecked. About a fifth of the library was added after this comparison: most of its magnets, ordered alloys and semimetals, every crystal of over 24 atoms, and those with Pr, Nd or a noble gas.", "properties": {"work of separation": {"bar": "missed, with an error in a change of 1.18 J/m², against a bar of 0.45 and 1.44 for predicting no change", "least_change_taken_as_resolved": "1.45 J/m²"}, "contact potential": {"bar": "missed, with an error in a change of 0.41 eV, against a bar of 0.30 and 0.82 for predicting no change", "least_change_taken_as_resolved": "0.45 eV"}}}, "warnings": ["Nothing tests how far the two crystals would react in time, or whether this interface could be grown. Other faces, endings or oxygen contents can give very different values."], "substrate": {"formula": "Ti2O", "space_group": "P-3m1", "lattice_lengths_A": [2.948, 2.948, 4.814], "face": "(01-11)", "cells_in_the_ending": 1, "outer_planes_before_relaxing": "Ti₂O, Ti₂O at 2.4 Å", "on_the_relaxed_bare_face": "each element's outermost atom lies at a depth of 0.0 Å for O and 0.1 Å for Ti", "bare_work_function_eV": 3.58}, "film": {"formula": "PdSi", "space_group": "Pnma", "lattice_lengths_A": [5.599, 3.411, 6.148], "face": "(011)", "cells_in_the_ending": 1, "outer_planes_before_relaxing": "Si₂, Pd₂ at 0.8 Å, Pd₂ at 1.1 Å, Si₂ at 1.9 Å", "on_the_relaxed_bare_face": "each element's outermost atom lies at a depth of 0.0 Å for Si and 0.8 Å for Pd", "note": "The lattice lengths are the unstrained crystal's, and the bare levels the strained film's.", "bare_work_function_eV": 4.83}, "fit": "2 cells of PdSi(011) on 5 of Ti₂O(01-11), with [11-1] along [5-1-4-3], in 80.3 Å² and 154 atoms; the film is strained by +4.8% and −2.7% in the plane and −0.9% along its normal", "values": {"work_of_separation_J_per_m2": 3.02, "shortest_distance_across_A": 2.45, "contact_potential_eV": 1.25}, "standard_errors": {}, "definitions": {"work_of_separation_J_per_m2": "The energy to part the interface into two relaxed slabs, with the film still strained.", "shortest_distance_across_A": "The shortest distance between an atom of the substrate and one of the film.", "contact_potential_eV": "The film's work function less the substrate's, on the bare faces that join."}, "search": ["the learned potential PET-MAD, with D3's dispersion, relaxed 32 placings, and has a work of separation of 3.21 J/m² for this one", "Ti₂O ends, before relaxing and in one cell of its face, in Ti₂O, Ti₂O at 2.4 Å", "PdSi ends, before relaxing and in one cell of its face, in Si₂, Pd₂ at 0.8 Å, Pd₂ at 1.1 Å, Si₂ at 1.9 Å"], "other_endings": [], "bonding": "shortest distance across 2.45 Å (Si–Ti, the film's atom first); contacts within 1.17 times their covalent radii and 0.7 Å of both atoms' shortest: Si–Ti 14.9 per nm² at 2.45–2.98 Å, Pd–Ti 12.5 per nm² at 2.73–3.30 Å", "structure": {"cell_A": [[-7.37, -5.449, 0.0], [7.37, -5.449, 0.0], [0.0, 0.0, 38.4]], "symbols": "Ti O Ti Ti O Ti Ti O Ti Ti O Ti Ti O Ti Ti O Ti Ti O Ti Ti O Ti Ti O Ti Ti O Ti Ti O Ti Ti O Ti Ti O Ti Ti O Ti Ti O Ti Ti O Ti Ti O Ti Ti O Ti Ti O Ti Ti O Ti Ti O Ti Ti O Ti Ti O Ti Ti O Ti Ti O Ti Ti O Ti Ti O Ti Ti O Ti Ti O Ti Ti O Ti Si Si Pd Pd Pd Pd Si Si Si Si Pd Pd Pd Pd Si Si Si Si Pd Pd Pd Pd Si Si Si Si Pd Pd Pd Pd Si Si Si Si Pd Pd Pd Pd Si Si Si Si Pd Pd Pd Pd Si Si Si Si Pd Pd Pd Pd Si Si Si Si Pd Pd Pd Pd Si Si", "substrate_atoms": 90, "positions_from_the_learned_potential_A": [[-2.94, -3.38, 7.45], [-1.47, -4.79, 7.36], [5.89, -6.31, 7.7], [-1.47, -4.61, 9.6], [5.89, -6.13, 9.76], [-2.95, -2.19, 9.89], [5.9, -5.77, 11.85], [4.42, -7.31, 11.99], [-1.47, -3.4, 12.13], [4.42, -6.96, 14.1], [-1.47, -3.04, 14.24], [-2.94, -4.57, 14.38], [-1.46, -2.75, 16.36], [-2.94, -4.24, 16.55], [4.41, -5.79, 16.57], [-2.99, -3.98, 18.7], [-4.44, -5.51, 18.63], [-1.43, -1.42, 18.75], [0.0, -3.38, 7.45], [1.48, -4.79, 7.36], [-5.9, -6.31, 7.7], [1.47, -4.61, 9.6], [-5.9, -6.13, 9.76], [-0.0, -2.19, 9.89], [-5.9, -5.77, 11.85], [0.0, -1.86, 11.99], [1.47, -3.4, 12.13], [0.0, -1.51, 14.1], [1.47, -3.05, 14.24], [-0.01, -4.58, 14.39], [1.45, -2.73, 16.36], [0.0, -4.25, 16.57], [0.0, -0.32, 16.55], [0.03, -3.96, 18.78], [-1.47, -5.47, 18.65], [1.52, -1.49, 18.83], [1.48, -8.82, 7.45], [-4.42, -4.79, 7.36], [2.95, -6.31, 7.7], [-4.42, -4.61, 9.6], [2.95, -6.13, 9.76], [1.47, -7.64, 9.89], [2.95, -5.77, 11.85], [1.47, -7.31, 11.99], [-4.42, -3.4, 12.13], [1.47, -6.96, 14.1], [2.95, -8.49, 14.25], [-5.89, -4.57, 14.36], [2.97, -8.17, 16.38], [1.49, -9.68, 16.46], [1.46, -5.8, 16.62], [1.4, -9.46, 18.52], [0.01, -0.04, 18.59], [2.93, -6.93, 18.97], [2.95, -3.38, 7.45], [4.43, -4.79, 7.36], [-2.95, -6.31, 7.7], [4.42, -4.61, 9.6], [-2.95, -6.13, 9.76], [2.94, -2.19, 9.89], [-2.95, -5.77, 11.85], [-4.42, -7.31, 11.99], [4.42, -3.4, 12.13], [-4.42, -6.96, 14.1], [-2.95, -8.49, 14.24], [2.94, -4.58, 14.36], [-2.95, -8.16, 16.36], [2.94, -4.25, 16.47], [-4.41, -5.79, 16.6], [3.0, -4.04, 18.52], [1.48, -5.53, 18.64], [-2.94, -6.89, 18.93], [-1.47, -8.82, 7.45], [0.0, -10.24, 7.36], [-0.0, -6.31, 7.7], [0.0, -10.05, 9.6], [-0.0, -6.13, 9.76], [-1.48, -7.64, 9.89], [0.0, -5.77, 11.85], [-1.47, -7.31, 11.99], [-0.0, -8.85, 12.13], [-1.47, -6.96, 14.1], [0.0, -8.49, 14.23], [5.89, -4.57, 14.36], [-0.01, -8.16, 16.34], [-1.48, -9.69, 16.48], [-1.47, -5.78, 16.62], [-1.48, -9.43, 18.58], [4.44, -5.53, 18.61], [-0.03, -6.92, 18.88], [3.2, -6.22, 31.03], [-0.48, -5.37, 31.04], [0.99, -7.16, 30.32], [4.68, -4.44, 30.32], [-1.97, -7.1, 30.05], [1.72, -4.49, 30.04], [3.22, -8.13, 29.47], [-0.47, -8.91, 29.47], [1.68, -6.2, 28.24], [-2.0, -5.39, 28.25], [-0.53, -7.19, 27.52], [-4.22, -4.4, 27.52], [-3.53, -7.14, 27.21], [0.15, -4.45, 27.22], [1.64, -8.1, 26.48], [-2.05, -8.94, 26.48], [-0.0, -6.19, 25.36], [3.67, -5.37, 25.34], [-2.19, -7.19, 24.61], [-5.9, -4.42, 24.62], [2.13, -7.12, 24.3], [-1.53, -4.46, 24.29], [-0.04, -8.14, 23.6], [-3.75, -3.48, 23.68], [-1.52, -6.25, 22.37], [2.16, -5.31, 22.34], [3.66, -7.17, 21.87], [-0.05, -9.8, 21.63], [0.76, -7.11, 21.57], [-3.04, -4.51, 21.63], [-1.53, -8.09, 20.76], [2.28, -8.83, 20.77], [-4.17, -6.22, 31.03], [6.89, -5.37, 31.04], [0.99, -1.71, 30.32], [-2.69, -4.44, 30.32], [-1.97, -1.65, 30.05], [-5.65, -4.49, 30.04], [3.22, -2.68, 29.47], [-0.47, -3.47, 29.47], [-5.69, -6.2, 28.24], [5.37, -5.39, 28.25], [-0.53, -1.74, 27.52], [3.15, -4.4, 27.52], [3.84, -7.14, 27.21], [0.15, -9.9, 27.22], [1.64, -2.65, 26.48], [-2.05, -3.49, 26.48], [-0.01, -0.77, 25.35], [-3.68, -5.4, 25.36], [-2.25, -1.72, 24.57], [1.46, -4.4, 24.56], [2.19, -1.68, 24.31], [5.86, -4.47, 24.28], [-0.06, -2.63, 23.61], [3.65, -3.48, 23.57], [5.81, -6.16, 22.34], [-5.3, -5.39, 22.35], [-3.8, -7.18, 21.75], [-0.05, -4.4, 21.79], [0.52, -1.66, 21.44], [4.3, -4.43, 21.4], [-1.65, -2.83, 20.76], [2.04, -3.35, 20.71]], "relaxed_positions_A": [[-2.94, -3.38, 7.45], [-1.47, -4.79, 7.36], [5.89, -6.31, 7.7], [-1.47, -4.61, 9.6], [5.89, -6.13, 9.76], [-2.95, -2.19, 9.89], [5.9, -5.77, 11.85], [4.42, -7.31, 11.99], [-1.47, -3.4, 12.13], [4.42, -6.96, 14.1], [-1.47, -3.05, 14.25], [-2.94, -4.57, 14.38], [-1.45, -2.74, 16.38], [-2.94, -4.24, 16.55], [4.41, -5.8, 16.58], [-2.97, -3.98, 18.72], [-4.42, -5.49, 18.62], [-1.43, -1.41, 18.79], [0.0, -3.38, 7.45], [1.48, -4.79, 7.36], [-5.9, -6.31, 7.7], [1.47, -4.61, 9.6], [-5.9, -6.13, 9.76], [-0.0, -2.19, 9.89], [-5.9, -5.77, 11.85], [0.0, -1.86, 11.99], [1.47, -3.4, 12.13], [0.0, -1.51, 14.1], [1.47, -3.05, 14.26], [-0.0, -4.58, 14.38], [1.45, -2.72, 16.39], [0.01, -4.25, 16.54], [0.02, -0.34, 16.56], [0.03, -3.95, 18.9], [-1.45, -5.47, 18.66], [1.54, -1.44, 18.9], [1.48, -8.82, 7.45], [-4.42, -4.79, 7.36], [2.95, -6.31, 7.7], [-4.42, -4.61, 9.6], [2.95, -6.13, 9.76], [1.47, -7.64, 9.89], [2.95, -5.77, 11.85], [1.47, -7.31, 11.99], [-4.42, -3.4, 12.13], [1.47, -6.96, 14.1], [2.96, -8.5, 14.26], [-5.89, -4.57, 14.37], [2.96, -8.15, 16.4], [1.49, -9.68, 16.48], [1.48, -5.8, 16.63], [1.41, -9.41, 18.56], [0.02, -0.02, 18.58], [2.96, -6.92, 19.07], [2.95, -3.38, 7.45], [4.43, -4.79, 7.36], [-2.95, -6.31, 7.7], [4.42, -4.61, 9.6], [-2.95, -6.13, 9.76], [2.94, -2.19, 9.89], [-2.95, -5.77, 11.85], [-4.42, -7.31, 11.99], [4.42, -3.4, 12.13], [-4.42, -6.96, 14.1], [-2.95, -8.49, 14.25], [2.94, -4.57, 14.37], [-2.94, -8.14, 16.37], [2.94, -4.25, 16.48], [-4.41, -5.8, 16.6], [2.99, -4.01, 18.54], [1.49, -5.52, 18.65], [-2.95, -6.89, 18.99], [-1.47, -8.82, 7.45], [0.0, -10.24, 7.36], [-0.0, -6.31, 7.7], [0.0, -10.05, 9.6], [-0.0, -6.13, 9.76], [-1.48, -7.64, 9.89], [0.0, -5.77, 11.85], [-1.47, -7.31, 11.99], [0.0, -8.85, 12.13], [-1.47, -6.96, 14.1], [0.0, -8.49, 14.24], [5.9, -4.57, 14.37], [-0.0, -8.15, 16.34], [-1.47, -9.69, 16.48], [-1.47, -5.78, 16.63], [-1.48, -9.44, 18.56], [4.43, -5.51, 18.6], [-0.01, -6.9, 18.9], [3.18, -6.26, 31.08], [-0.5, -5.4, 31.09], [0.97, -7.19, 30.37], [4.65, -4.47, 30.38], [-1.99, -7.14, 30.11], [1.69, -4.53, 30.1], [3.19, -8.17, 29.53], [-0.5, -8.95, 29.53], [1.66, -6.23, 28.3], [-2.03, -5.43, 28.3], [-0.56, -7.23, 27.57], [-4.24, -4.43, 27.57], [-3.55, -7.17, 27.27], [0.13, -4.49, 27.27], [1.61, -8.14, 26.54], [-2.07, -8.97, 26.54], [-0.03, -6.19, 25.41], [3.65, -5.42, 25.39], [-2.18, -7.23, 24.64], [-5.9, -4.45, 24.64], [2.09, -7.14, 24.37], [-1.55, -4.5, 24.33], [-0.05, -8.2, 23.6], [-3.77, -3.49, 23.72], [-1.5, -6.3, 22.38], [2.15, -5.34, 22.33], [3.65, -7.2, 21.9], [-0.04, -9.88, 21.62], [0.79, -7.17, 21.54], [-3.03, -4.55, 21.68], [-1.48, -8.14, 20.73], [2.32, -8.9, 20.8], [-4.19, -6.26, 31.08], [6.87, -5.4, 31.09], [0.97, -1.74, 30.37], [-2.72, -4.47, 30.38], [-1.99, -1.69, 30.11], [-5.68, -4.53, 30.1], [3.19, -2.72, 29.53], [-0.5, -3.5, 29.53], [-5.71, -6.23, 28.3], [5.34, -5.43, 28.3], [-0.56, -1.78, 27.57], [3.13, -4.43, 27.57], [3.82, -7.17, 27.27], [0.13, -9.93, 27.27], [1.61, -2.69, 26.54], [-2.07, -3.52, 26.54], [-0.02, -0.78, 25.4], [-3.69, -5.45, 25.42], [-2.24, -1.75, 24.62], [1.47, -4.42, 24.59], [2.18, -1.69, 24.38], [5.84, -4.5, 24.33], [-0.06, -2.67, 23.61], [3.64, -3.49, 23.58], [5.79, -6.16, 22.37], [-5.34, -5.5, 22.35], [-3.78, -7.2, 21.76], [-0.06, -4.45, 21.79], [0.36, -1.76, 21.34], [4.28, -4.42, 21.39], [-1.75, -2.86, 20.74], [2.05, -3.33, 20.72]], "largest_force_eV_per_A": 0.05}, "run_times": ["structure search with the learned potential PET-MAD and D3 (154 atoms): 315 s on 16 vCPUs (AMD EPYC).", "r²SCAN+rVV10 relaxation of a slab in our DFT code, 3 runs (64 to 154 atoms): 52 to 779 s each on 16 vCPUs (AMD EPYC, Intel Xeon).", "r²SCAN+rVV10 single point of a slab in our DFT code, 3 runs (64 to 154 atoms): 42 to 300 s each on 16 vCPUs (AMD EPYC)."]}